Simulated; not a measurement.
{"formula": "Mg5Bi", "space_group": "Cmmm", "property": "relaxed structure and formation energy", "method": {"name": "r²SCAN", "program": "our DFT code", "known_error": "On alloys and other crystals with few anions or none in our tests, it missed measured formation enthalpies by 0.05 eV per atom and volumes by 1.5% on average. Its competing phases and elements may have used any of our builds. Put on one zero, their energies agreed within 0.13 meV per atom in nine of ten, but about one magnetic run in fifty ended in another state."}, "notes": ["A learned potential took the relaxation's first steps, and DFT finished it. No distortion of lower symmetry was looked for, except any that an order of spins or orbitals brings, so the crystal may be unstable against one.", "The values with spin–orbit coupling rest on a further run, with no atom moved. All the others leave it out. In our tests on six compounds, our DFT code and VASP differed by 0.01 eV per atom on average in the coupling's effect on the formation energy.", "The hull is built from a list of measured and predicted phases of these elements, in the same method. Most of those were relaxed by a learned potential and then loosely by DFT, which in a few left the potential's cell as it was.", "Without spin–orbit coupling, which lowers free atoms of Tl, Pb, Bi and Po, the cohesive energy is too high.", "The states at the Fermi level are averaged over about 0.1 eV.", "A label such as Mg1 counts that element's sites, in the structure's order.", "The formation energy is relative to hcp Mg and rhombohedral Bi."], "values": {"formation_energy_eV_per_atom": -0.061, "energy_above_hull_meV_per_atom": 74, "cohesive_energy_eV_per_atom": 1.87, "band_gap_eV": 0.0, "states_at_fermi_level_per_eV_per_atom": 0.39, "unenhanced_sommerfeld_coefficient_mJ_per_K2_per_mol_of_atoms": 0.92, "density_g_per_cm3": 3.87, "volume_Å3_per_atom": 23.62, "magnetic_order": "none", "formation_energy_with_spin_orbit_eV_per_atom": -0.045, "band_gap_with_spin_orbit_eV": 0.0, "states_at_fermi_level_with_spin_orbit_per_eV_per_atom": 0.4, "dimensions_of_bonding": 3, "is_polar": false, "nearest_neighbours_Å": {"Mg–Mg": 3.13, "Mg–Bi": 3.17}, "neighbours": {"Mg1": "4 Bi at 3.17 Å and 8 Mg (4 at 3.29 and 4 at 3.30 Å)", "Mg2": "10 Mg (2 at 3.13, 6 at 3.17 and 2 at 3.30 Å) and 2 Bi at 3.31 Å [cuboctahedron]", "Mg3": "10 Mg (6 at 3.17, 2 at 3.18 and 2 at 3.29 Å) and 2 Bi at 3.27 Å [cuboctahedron]", "Bi": "12 Mg (4 at 3.17, 4 at 3.27 and 4 at 3.31 Å) [cuboctahedron]"}, "lowest_mixture_of_other_formulas": [{"formula": "Mg", "share_of_atoms": 0.583}, {"formula": "Mg3Bi2", "space_group": "Ia-3", "share_of_atoms": 0.417, "formation_energy_eV_per_atom": -0.324, "structure_is_from": "the Materials Project"}], "energy_above_that_mixture_meV_per_atom": 74}, "structure": {"cell": {"a": 4.459, "b": 14.111, "c": 4.505}, "sites": [["Mg", "2a", 0, 0, 0], ["Mg", "4i", 0, 0.3278, 0], ["Mg", "4j", 0, 0.1698, 0.5], ["Bi", "2c", 0.5, 0, 0.5]], "relaxed_in": "r²SCAN", "before_relaxation": {"source": "a calculated one from the Alexandria database", "space_group": "Cmmm", "cell": {"a": 4.529, "b": 13.817, "c": 4.647}, "sites": [["Mg", "2a", 0, 0, 0], ["Mg", "4i", 0, 0.3278, 0], ["Mg", "4j", 0, 0.1703, 0.5], ["Bi", "2c", 0.5, 0, 0.5]]}}, "notes_on_the_results": {"notes": ["Learned potentials relaxed some other structures of this formula and put them higher, and DFT didn't calculate them, so one may still be lower. The nearest are in space groups R32, P-62m and Amm2, and are estimated to lie about 35, 45 and 50 meV per atom higher.", "The relaxed crystal is itself among the listed phases, one from Alexandria.", "No moments survive from a start with parallel spins."]}, "run_times": {"relaxation_and_ground_state": ["The learned potential PET-MAD, first guess at the structure, which DFT may not use (6 atoms): 14 s on 4 vCPUs (AMD EPYC).", "Our DFT code, r²SCAN single point, 4 runs (6 atoms): from 7 s (75 k-points, spin-polarised) to 15 s (216 k-points, spin-polarised, light settings) on 4 vCPUs (AMD EPYC), summing to 40 s.", "Our DFT code, r²SCAN relaxation (6 atoms, 270 k-points, 6 steps): 16 s on 4 vCPUs (AMD EPYC).", "Our DFT code, r²SCAN relaxation (6 atoms, 648 k-points, 5 steps): 14 s on 16 vCPUs (AMD EPYC).", "Our DFT code, r²SCAN single point with band energies (6 atoms, 288 k-points, bands at 261 k-points): 8 s on 16 vCPUs (AMD EPYC).", "Our DFT code, r²SCAN single point with density of states (6 atoms, 189 k-points, 1,512-point k-mesh for the density of states): 13 s on 4 vCPUs (AMD EPYC).", "Our DFT code, r²SCAN+SOC single point with density of states (6 atoms, 189 k-points, 1,512-point k-mesh for the density of states): 14 s on 16 vCPUs (AMD EPYC).", "Together these used 15 vCPU-minutes."]}}